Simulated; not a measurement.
{"formula": "AlN", "space_group": "P6_3mc", "property": "a dopant's or impurity's charge states, levels and formation energy", "of": {"defect": "Ge on Al's site"}, "series": ["Guests on Al's site in AlN (P6_3mc)", "Ge on Al's site in different crystals"], "results": {"r²SCAN": {"method": {"name": "r²SCAN supercell at one k-point, searched from several starting structures in PBEsol, corrected for its size, and set against HSE06's band edges, with the energies of the states that are stable or nearly so from a larger supercell of 156 atoms", "program": "VASP 6.6.1 for the supercells and the alignment of the band edges, and our DFT code for the host's permittivities, gap in HSE06 and competing phases, with our own scripts for the search, the relaxations and the size correction", "known_error": "As it's run here, 16 levels of single donors were 0.12 eV from measured ones on average, or 39% of their mean depth. It gave no value for 4 more, which may be the harder ones. The tests of the method as it's run here weren't blind: the calculation, and our rules for which values count, were refined after results on those cases had been seen, though nothing was fitted to them. With earlier builds and no larger supercell, a blind test missed our pass mark on 20 donors, whose depths were 0.15 eV from measured ones on average (75% of the mean depth). Formation energies were checked only for 8 interstitial 3d metals in Si, and were 0.43 eV (16%) from measured ones on average, and mostly too low.", "formation_energies": "They are VASP's, all lowered by 0.10 eV, which is our DFT code's difference from it on single points at a charge of +1, each with its own elements. That is because VASP's PAW files here are lighter."}, "values": {"host_band_gap_in_HSE06_eV": 5.6, "stable_charges": null, "transition_levels": [{"charges": "+1/0", "above_valence_band_eV": null, "below_conduction_band_eV": null}, {"charges": "0/-1", "above_valence_band_eV": null, "below_conduction_band_eV": null}], "formation_energy_with_fermi_level_at_valence_band_top_eV": {"+1": -1.99, "0": null, "-1": 7.54, "-2": 13.48, "-3": 19.58}, "formation_energy_with_fermi_level_in_mid_gap_eV": 0.8, "growth_for_these_energies": {"favours_the_defect": "most", "chemical_potentials_from_elements_at_0_K_eV": {"Ge": 0.0, "Al": -2.23}, "in_equilibrium_with": ["elemental Ge", "N₂ gas at 1000 K and 1 bar"]}, "unpaired_electrons": {"+1": 0, "0": 1, "-1": 0}}, "bader_charges": {"method": "Bader's partition of r²SCAN's density in our DFT code, on VASP's structures and spins, in units of e. They are usually much smaller than formal charges.", "by_the_cell's_charge": {"+1": {"guest": 2.06, "atom_that_it_replaces": 2.5, "nearest_neighbours": [{"element": "N", "count": 4, "mean_charge": -2.2, "in_the_perfect_crystal": -2.5}]}, "−1": {"guest": 0.99, "atom_that_it_replaces": 2.5, "nearest_neighbours": [{"element": "N", "count": 3, "mean_charge": -2.28, "in_the_perfect_crystal": -2.5}]}}}, "second_code": {"method": "Our DFT code repeated the stable states in r²SCAN as single points on VASP's structures and spins, with its own PAW files and its own energies of the elements. It then searched each for a lower electronic state, with the spin free and the atoms held. The structures, the band edges, any change in a larger supercell and any hydrogen-like estimate are taken from the first calculation, so those aren't checked. For a localised carrier only the closed shell at its structure was repeated, since its energy is taken from that.", "formation_energy_from_the_elements_in_mid_gap": {"VASP_eV": 3.13, "dft_eV": 3.03, "difference_as_percent": -3.0}, "search_by_charge": {"+1": "It found no state more than 0.05 eV lower.", "−1": "It found no state more than 0.05 eV lower."}}}, "HSE06": {"method": {"name": "HSE06 supercell at one k-point, with the atoms relaxed from where r²SCAN left them after a search in PBEsol, and corrected for its size, with r²SCAN's changes of energy in a larger supercell of 156 atoms", "program": "Our DFT code, after the semilocal runs in VASP 6.6.1, with our own scripts for the search, the relaxations and the size correction", "known_error": "As it's run here, 19 levels of single donors were 0.10 eV from measured ones on average, or 32% of their mean depth. It gave no value for 1 more, which may be the harder ones. The tests of the method as it's run here weren't blind: the calculation, and our rules for which values count, were refined after results on those cases had been seen, though nothing was fitted to them. With an earlier build of VASP, no larger supercell and the atoms held, a blind test missed our pass mark on 20 donors, whose depths were 0.13 eV from measured ones on average (59% of the mean depth)."}, "values": {"host_band_gap_eV": 5.6, "stable_charges": [1, -1], "transition_levels": [{"charges": "+1/-1", "above_valence_band_eV": 4.75, "below_conduction_band_eV": 0.85}]}, "second_code": {"method": "For a random sample, VASP repeated this study in HSE06 with its own PAW files, from the same structures of r²SCAN's, which it relaxed. It shares the host's gap, the step from the supercell's k-point to the valence-band top, the permittivity and r²SCAN's changes in a larger supercell. It tried only the spins that r²SCAN had, and made no search for a lower state.", "levels_above_valence_band": {"(+1/−1)": {"dft_eV": 4.75, "VASP_eV": 4.72, "difference_as_percent_of_the_gap": -0.6}}, "formation_energy_from_the_elements_in_mid_gap": {"dft_eV": 2.92, "VASP_eV": 3.05, "difference_as_percent": 4.2}}}, "DD-RSH-CAM": {"method": {"name": "DD-RSH-CAM supercell at one k-point, with the atoms relaxed from where r²SCAN left them after a search in PBEsol, and corrected for its size, with r²SCAN's changes of energy in a larger supercell of 156 atoms", "program": "Our DFT code, after the semilocal runs in VASP 6.6.1, with our own scripts for the search, the relaxations and the size correction", "known_error": "As it's run here, 20 levels of single donors were 0.15 eV from measured ones on average, or 50% of their mean depth, and mostly too deep. The tests of the method as it's run here weren't blind: the calculation, and our rules for which values count, were refined after results on those cases had been seen, though nothing was fitted to them. With an earlier build of VASP, no larger supercell and the atoms held, a blind test missed our pass mark on 17 donors, whose depths were 0.19 eV from measured ones on average (79% of the mean depth)."}, "values": {"host_band_gap_eV": 6.4, "stable_charges": [1, -1], "transition_levels": [{"charges": "+1/-1", "above_valence_band_eV": 5.43, "below_conduction_band_eV": 0.96}]}, "second_code": {"method": "For a random sample, VASP repeated this study in DD-RSH-CAM with its own PAW files, from the same structures of r²SCAN's, which it relaxed. It shares the host's gap, the step from the supercell's k-point to the valence-band top, the permittivity and r²SCAN's changes in a larger supercell. It tried only the spins that r²SCAN had, and made no search for a lower state.", "levels_above_valence_band": {"(+1/−1)": {"dft_eV": 5.43, "VASP_eV": 5.41, "difference_as_percent_of_the_gap": -0.4}}}}}, "agreement": "The functionals HSE06 and DD-RSH-CAM agree that this defect can turn positive (a donor level) or negative (an acceptor level), and that it is stable at a charge of +1 and −1. A level counts here however deep it is, and needn't dope the crystal. The defect has no settled list of charges in r²SCAN. The one level that can be compared is (+1/−1): HSE06 and DD-RSH-CAM put it 85% and 85% of the way up their gaps, and differ by under 1% of the gap. Levels that aren't settled in r²SCAN are left out of this comparison, and may differ more. These results aren't independent: the hybrids start from r²SCAN's structures and spins, or from each other's, and try no other charge, and r²SCAN takes HSE06's band edges.", "formation_energy_from_the_elements_in_mid_gap": {"about": "The guest comes from its element at 0 K, and any atom that it replaces returns to its own, so no compound limits their chemical potentials. The Fermi level is in the middle of HSE06's gap, and each method has its own lowest charge there. The elements have r²SCAN's structures and magnetic orders in each method, but for weak moments and moves worth under 0.05 eV, and any change that r²SCAN found in a larger supercell is added in each. Unless it's noted otherwise, the r²SCAN and rev-vdW-DF2 values are VASP's, shifted by our DFT code's difference from it on single points in r²SCAN. The HSE06 value comes from the same code and supercells as its levels, with no dispersion forces. The rev-vdW-DF2 value comes from single points in VASP on r²SCAN's structures and spins, at each charge within 0.5 eV of the lowest in r²SCAN. HSE06's and rev-vdW-DF2's formation energies haven't been checked against measurements.", "r²SCAN": {"program": "VASP, shifted towards our DFT code", "charge": 1, "energy_eV": 3.03}, "HSE06": {"program": "our DFT code", "charge": 1, "energy_eV": 2.92, "by_charge_with_fermi_level_at_valence_band_top_eV": {"+1": 0.13, "−1": 9.62}}, "rev-vdW-DF2": {"program": "VASP, shifted towards our DFT code", "charge": 1, "energy_eV": 3.03}, "agreement": {"on_the_sign": "they agree", "spread_eV": 0.11, "spread_as_percent_of_the_mean_size": 4}}, "explaining_quantities": {"about": "These are for the first supercell, and the charges that came out stable, except those whose energy is only an estimate. Each functional relaxes from the last one's structure, and stops once it's predicted to gain under 8 meV more (16 in r²SCAN, after its first step), so distances may be a few hundredths of an Å off its own minimum, or still the last one's. One k-point can split bonds that should be equal, by as much as 6% for a soft centre in a narrow gap, and so a splitting of that size doesn't show a real distortion. A guest's move off its site may be false too. Orbitals are Kohn–Sham ones at the supercell's one k-point, which misses the band edges, and count from that functional's own valence-band top with no correction for the cell's charge, so they aren't transition levels. The nearest atoms needn't all be bonded.", "host_band_edges_on_r²SCAN's_structure_with_the_mean_potentials_aligned": {"r²SCAN": {"valence_band_top_eV": 0.0, "conduction_band_bottom_eV": 4.91}, "HSE06": {"valence_band_top_eV": -0.65, "conduction_band_bottom_eV": 4.95}}, "host_static_permittivity_in_r²SCAN_principal_values": [7.8, 7.8, 9.2], "r²SCAN": {"moments_and_shares": "within VASP's atomic spheres", "nearest_atoms_of_the_replaced_atom_Å": {"N": [1.89, 1.89, 1.89, 1.9]}, "by_charge": {"+1": {"is_settled": false, "no_atom_moved_in_this_functional": true, "nearest_atoms_Å": {"N": [1.89, 1.89, 1.89, 1.9]}, "guest_off_its_site_Å": 0.01, "largest_move_of_a_host_atom_Å": 0.03, "the_cell's_moment_μB": 0, "highest_filled_orbital": {"eV": -0.2, "percent_on_the_guest": 0}, "lowest_empty_orbital": {"eV": 5.23, "percent_on_the_guest": 23}}, "0": {"is_settled": false, "nearest_atoms_Å": {"N": [2.0, 2.03, 2.03, 2.05]}, "guest_off_its_site_Å": 0.05, "largest_move_of_a_host_atom_Å": 0.16, "percent_of_the_trapped_carrier_on_the_guest": 34}, "-1": {"is_settled": false, "nearest_atoms_Å": {"N": [2.02, 2.02, 2.02, 2.74]}, "guest_off_its_site_Å": 0.03, "largest_move_of_a_host_atom_Å": 0.87, "the_cell's_moment_μB": 0, "highest_filled_orbital": {"eV": 2.64, "percent_on_the_guest": 36}, "lowest_empty_orbital": {"eV": 5.47, "percent_on_the_guest": 24}}}}, "HSE06": {"moments_and_shares": "Hirshfeld's and Voronoi's, in our DFT code", "nearest_atoms_of_the_replaced_atom_Å": {"N": [1.89, 1.89, 1.89, 1.9]}, "by_charge": {"+1": {"nearest_atoms_Å": {"N": [1.86, 1.86, 1.86, 1.87]}, "guest_off_its_site_Å": 0.01, "largest_move_of_a_host_atom_Å": 0.03, "the_cell's_moment_μB": 0, "highest_filled_orbital": {"eV": -0.21, "percent_on_the_guest": 0}, "lowest_empty_orbital": {"eV": 6.15, "percent_on_the_guest": 9}}, "-1": {"nearest_atoms_Å": {"N": [2.0, 2.0, 2.0, 2.75]}, "guest_off_its_site_Å": 0.04, "largest_move_of_a_host_atom_Å": 0.89, "the_cell's_moment_μB": 0, "highest_filled_orbital": {"eV": 2.77, "percent_on_the_guest": 33}, "lowest_empty_orbital": {"eV": 6.17, "percent_on_the_guest": 17}}}}, "DD-RSH-CAM": {"moments_and_shares": "Hirshfeld's and Voronoi's, in our DFT code", "nearest_atoms_of_the_replaced_atom_Å": {"N": [1.89, 1.89, 1.89, 1.9]}, "by_charge": {"+1": {"nearest_atoms_Å": {"N": [1.86, 1.86, 1.86, 1.87]}, "guest_off_its_site_Å": 0.01, "largest_move_of_a_host_atom_Å": 0.03, "the_cell's_moment_μB": 0, "highest_filled_orbital": {"eV": -0.22, "percent_on_the_guest": 0}, "lowest_empty_orbital": {"eV": 7.09, "percent_on_the_guest": 7}}, "-1": {"nearest_atoms_Å": {"N": [2.0, 2.0, 2.0, 2.76]}, "guest_off_its_site_Å": 0.03, "largest_move_of_a_host_atom_Å": 0.9, "the_cell's_moment_μB": 0, "highest_filled_orbital": {"eV": 2.93, "percent_on_the_guest": 34}, "lowest_empty_orbital": {"eV": 7.09, "percent_on_the_guest": 16}}}}}, "structure": {"host": {"relaxed_in": "r²SCAN", "relaxed_by": "our DFT code", "cell": {"a": 3.107, "c": 4.979}, "sites": [["Al", "2b", "1/3", "2/3", 0], ["N", "2b", "1/3", "2/3", 0.3816]], "starting_structure": "a measured one from the Crystallography Open Database"}, "defect_in_r²SCAN": {"supercell_vectors_Å": [[7.768, 2.691, -4.979], [-1.554, 8.072, -4.979], [7.768, 2.691, 4.979]], "the_16_nearest_atoms_from_the_guest_by_charge_Å": {"+1, not settled": [["N", 0.0, 1.79, -0.6], ["N", -1.55, -0.89, -0.6], ["N", 1.55, -0.9, -0.6], ["N", 0.0, 0.0, 1.9], ["N", 0.0, 0.0, -3.08], ["Al", 1.58, -0.91, 2.5], ["Al", 0.0, 1.82, 2.5], ["Al", -1.58, -0.91, 2.5], ["Al", -1.56, -0.9, -2.53], ["Al", 1.56, -0.9, -2.53], ["Al", 0.0, 1.8, -2.53], ["Al", -1.58, 2.7, 0.0], ["Al", 1.58, 2.71, 0.0], ["Al", -3.13, 0.01, 0.0], ["Al", 3.13, 0.01, 0.0], ["Al", -1.56, -2.72, 0.0]], "0, not settled": [["N", 1.64, -0.95, -0.63], ["N", -1.63, -1.01, -0.67], ["N", 0.05, 1.92, -0.67], ["N", 0.06, -0.03, 2.05], ["Al", 0.04, 1.79, 2.51], ["Al", -1.53, -0.93, 2.51], ["N", 0.03, -0.02, -3.09], ["Al", -3.09, -0.03, -0.02], ["Al", -1.52, 2.69, -0.02], ["Al", -1.53, -0.93, -2.55], ["Al", 0.04, 1.8, -2.55], ["Al", 1.6, -0.92, -2.53], ["Al", 1.62, -0.94, 2.52], ["Al", 1.61, 2.7, -0.02], ["Al", -1.53, -2.75, -0.02], ["Al", 3.16, -0.02, -0.01]], "-1, not settled": [["N", -1.62, -0.93, -0.77], ["N", 0.0, 1.86, -0.77], ["N", 1.62, -0.93, -0.76], ["N", 0.01, 0.0, 2.74], ["Al", -1.54, -2.66, -0.05], ["Al", 1.53, 2.67, -0.05], ["Al", -3.09, -0.01, -0.05], ["Al", -1.54, 2.69, -0.05], ["Al", 1.57, -2.68, -0.06], ["Al", 3.1, -0.01, -0.06], ["Al", -1.56, -0.9, 2.57], ["Al", 0.0, 1.81, 2.57], ["Al", 1.58, -0.91, 2.58], ["Al", 1.55, -0.89, -2.64], ["Al", -1.55, -0.89, -2.65], ["Al", 0.0, 1.79, -2.65]]}}}, "notes": {"on all the methods": ["Charges from +1 to −3 were calculated, in a supercell of 64 atoms whose images lie 9.6 Å apart. There, at one mean-value k-point, away from Γ, VASP relaxed 48 defect structures with PBEsol, and then, with r²SCAN, the best at each charge that the defect held. A relaxation stops, often at its first step in the second functional, once it is predicted to gain under 4 meV more in the first or 8 meV in the second (16 after its first step), and that gain is counted. One that runs out of steps may have up to 50 meV left. The size correction (after Kumagai and Oba) uses a static permittivity of 7.8 to 9.2 by axis. Of the structures in PBEsol, 20 began from random distortions, at charges of +1, −1 and −2. Where PBEsol left other forms near the best there, the lowest few were relaxed in r²SCAN too. Last, nine in PBEsol began from the best structure of a nearby charge. That stage found no clearly lower state that is counted.", "Only the nearest neighbours are listed, so longer bonds may be left out.", "Every value leaves out spin–orbit coupling, which in r²SCAN hardly changes the host's gap.", "The host was relaxed with its symmetry kept. On a coarser k-mesh that both codes took, VASP's gap with the supercell's PAW files differs from our DFT code's in HSE06 by −0.013 eV (−0.2%), and in DD-RSH-CAM by −0.056 eV (−0.9%). The conduction-band bottom is set by our DFT code's gap, so depths below it from VASP's cells would change by as much against VASP's own.", "DD-RSH-CAM's share of exact exchange comes from the electronic permittivity in r²SCAN, and wasn't made self-consistent. Fitted to the screening in the random-phase approximation on r²SCAN's bands, its inverse range is 1.43 Å⁻¹.", "The search can still miss a lower structure. In 91 settled defects of a random sample, twelve further random starting structures at each charge that they held lowered the least energy at some Fermi level by over 0.1 eV in 11, in r²SCAN's first supercell. The median of those falls was 0.4 eV (17% of the gap), and the largest 1.9 eV. Counting unstable charges too, 27 of 424 states fell by over 0.1 eV. This record's values include no such further random structures.", "To scale any error here, 0.1 eV is 1.8% of this crystal's gap in HSE06. The tests and other runs of ours that the methods' notes cite mostly used earlier builds of the programs."], "on r²SCAN": ["Aligned by the mean electrostatic potential, HSE06's valence-band top lies 0.65 eV below r²SCAN's, and its conduction-band bottom 0.04 eV above r²SCAN's, whose gap is 4.91 eV with the supercell's settings. Unless it is said below, a deep level stays put while those edges move, so its depth changes by that edge's shift.", "With r²SCAN, VASP also relaxed the states that are stable or nearly so in a larger supercell, of 156 atoms whose images lie 12.3 Å apart, and corrected them likewise. That changed their energies by −0.03 eV at +1, −0.03 eV at 0 with the electron trapped and +0.11 eV at −1. The results include those changes, while the structures and the relaxation that follows a capture are the first cell's. Any other charge takes the change of the nearest one that was repeated without a trapped carrier. Counting from the valence-band top, the first cell alone gave (+1/0) at 4.53 eV; (0/−1) unsettled at 4.87 eV. Not all of that is settled.", "The charges' crossing (+1/−1) lies 4.77 eV above the valence-band top.", "At a charge of +1, it has 4 N at 1.89 Å, where Al had 4 N at 1.89 Å. At a charge of −1, it has 3 N at 2.02 Å, where Al had 4 N at 1.89 Å (of which 1 N is now 2.74 Å away), and one N atom has moved 0.9 Å away from the defect's site. At a charge of 0 the defect has the localised electron. 34% of its orbital is on one Ge, with 54% in all on four N nearby. The Ge's 4 bonds to N, of 1.89 Å, lengthen by between 0.11 and 0.15 Å.", "The following capture's numbers are only for information, and aren't settled, since the energy of one of its two charges isn't. At a charge of 0 the defect can capture a hole from the valence-band top, which frees 4.53 eV. The atoms then move, by 1.3 amu^½ Å in mass-weighted distance, and give 1.25 eV to phonons, so the emission peaks at 3.28 eV. Of that relaxation, 0.25 eV is the correction for the cell's size, mostly for the ions' polarisation beyond it. The motion and its forces are only those within the cell. By the forces that set off that motion, the phonons' mean energy is 75 meV, and so the Huang–Rhys factor is 17. That makes the band 0.72 eV wide at half its height in the cold, and 0.76 eV at 300 K. The two states' parabolas cross 2.2 eV up, which is the classical barrier to capture without light. Any error in HSE06's gap passes into these energies.", "At a charge of 0 the electron is loosely trapped. In our tests such ones came out up to 1.1 eV deeper than in HSE06, so that charge's energy and levels aren't settled.", "These numbers aren't settled, and are only for information. The charges that came out stable are +1, 0 and −1. With the Fermi level at the valence-band top, the formation energy came out at 2.53 eV at a charge of 0. A localised carrier's energy is from an orbital of the distorted cell without it, and moves with its band edge from r²SCAN to HSE06. Counted from the valence-band top, the runs put the level (+1/0) at 4.53 eV and the level (0/−1) at 5.00 eV.", "N₂ is taken as no richer than at 1000 K and 1 bar, and all else is at 0 K. With the Fermi level less than 1.99 eV above the valence-band top its energy is below zero, so it would form until it had pushed the Fermi level back.", "The size correction reaches 2.0 eV in the first supercell, so the energy at a charge of −3 is less sure. HSE06 often makes so wide a gap too narrow, by a few tenths of an eV or, in the widest, by over 2 eV, so levels may lie further from one edge or both than is given, and one just inside the true gap may be missed. The edges' error also passes into the formation energies of charged states, and of those with a shallow or localised carrier.", "The chemical potentials rest on energies at 0 K in r²SCAN, by our DFT code, of the elements, the host and any competing phases, each relaxed within its symmetry and searched for lower magnetic states in small cells. Those phases were picked from lists of known and predicted crystals by earlier calculations and learned potentials' estimates, so one may have been missed. Unmeasured cells that seem to be only the host with a little of the guest weren't counted."], "on HSE06": ["Our DFT code then relaxed the perfect cell and six of the defect's structures in HSE06, on the same lattice. The perfect cell's atoms hardly moved. The valence-band top and the gap of 5.60 eV are HSE06's by our DFT code for the crystal's own cell, whose atoms were relaxed likewise, but on a k-mesh and with its symmetry kept. That hardly changed the gap.", "At each structure's end our DFT code searched for a lower electronic state, with the net spin free. The atoms were held in that search, so it can miss a state that is lower only once they have moved. For the states that count it found none more than 0.03 eV lower.", "With r²SCAN, VASP also relaxed the states that are stable or nearly so in a larger supercell, of 156 atoms whose images lie 12.3 Å apart, and corrected them likewise. That changed their energies by −0.03 eV at +1, −0.03 eV at 0 and +0.11 eV at −1. HSE06 wasn't run in that cell, and its energies at those charges are given the same changes. Any other charge takes the change of the nearest one that was repeated without a trapped carrier. Where its own electron is spread and not trapped, that state takes the change of the one without it.", "As the Fermi level rises through the gap, the defect's charge goes from +1 to −1. (+1/−1) lies 4.75 eV above the valence-band top and 0.85 eV below the conduction-band bottom. It takes more than one electron at once (negative U), and there the charge 0 lies 0.50 eV higher.", "Counting from the valence-band top, the study from r²SCAN's energies, in the same gap, has (+1/0) at 4.53 eV; (0/−1) unsettled at 5.00 eV. That study's energy at a charge of 0 isn't plain r²SCAN's, whose self-interaction tends to spread a carrier. The trapped electron's energy is taken from its orbital, as calculated in the same structure without that carrier. Not all of that study's levels are settled.", "At a charge of +1, it has 4 N at 1.86 Å, where Al had 4 N at 1.89 Å. At a charge of −1, it has 3 N at 2.00 Å, where Al had 4 N at 1.89 Å (of which 1 N is now 2.75 Å away), and one N atom has moved 0.9 Å away from the defect's site.", "The defect's own relaxation in HSE06 gained 0.02 eV at +1, 0.07 eV at 0, 0.01 eV at −1, 0.01 eV at −2 and 0.02 eV at −3. With self-interaction taken out, the study in r²SCAN traps an electron 1.07 eV from the conduction-band bottom, at a charge of 0. Methods can differ by half an eV or more on such a carrier, even on one structure.", "The following capture's numbers are only for information, and aren't settled, since one of its two states isn't counted as stable. At a charge of −1 the defect can capture a hole from the valence-band top, which frees 4.25 eV. The atoms then move, by 3.8 amu^½ Å in mass-weighted distance, and give 1.26 eV to phonons, so the emission peaks at 2.99 eV. Of that relaxation, 0.24 eV is the correction for the cell's size, mostly for the ions' polarisation beyond it. The motion and its forces are only those within the cell. By the forces that set off that motion, the phonons' mean energy is 64 meV, and so the Huang–Rhys factor is 20. That makes the band 0.67 eV wide at half its height in the cold, and 0.73 eV at 300 K. The two states' parabolas cross 1.8 eV up, which is the classical barrier to capture without light. Any error in HSE06's gap passes into these energies. This capture is at the level (0/−1), 4.25 eV above the valence-band top and 1.34 eV below the conduction-band bottom. That isn't among the levels above, since the state at a charge of 0 misses being stable by 0.50 eV where it comes nearest. In that state, with one unpaired electron and 67% of the atoms' spin on one Ge and three N, it has 4 N at 1.96 to 2.02 Å, where Al had 4 N at 1.89 Å.", "HSE06 often makes so wide a gap too narrow, by a few tenths of an eV or, in the widest, by over 2 eV, so levels may lie further from one edge or both than is given, and one just inside the true gap may be missed."], "on DD-RSH-CAM": ["Our DFT code then relaxed the perfect cell and six of the defect's structures in DD-RSH-CAM, on the same lattice. The perfect cell's atoms hardly moved. The valence-band top and the gap of 6.40 eV are DD-RSH-CAM's by our DFT code for the crystal's own cell, whose atoms were relaxed likewise, but on a k-mesh and with its symmetry kept. That hardly changed the gap. DD-RSH-CAM's share of exact exchange falls from 100% at short range to 24% at long range, which is the inverse of the crystal's electronic permittivity, and is half way between at 0.3 Å.", "At each structure's end our DFT code searched for a lower electronic state, with the net spin free. The atoms were held in that search, so it can miss a state that is lower only once they have moved. For the states that count it found none more than 0.03 eV lower.", "With r²SCAN, VASP also relaxed the states that are stable or nearly so in a larger supercell, of 156 atoms whose images lie 12.3 Å apart, and corrected them likewise. That changed their energies by −0.03 eV at +1, −0.03 eV at 0 and +0.11 eV at −1. DD-RSH-CAM wasn't run in that cell, and its energies at those charges are given the same changes. Any other charge takes the change of the nearest one that was repeated without a trapped carrier. Where its own electron is spread and not trapped, that state takes the change of the one without it.", "As the Fermi level rises through the gap, the defect's charge goes from +1 to −1. (+1/−1) lies 5.43 eV above the valence-band top and 0.96 eV below the conduction-band bottom. It takes more than one electron at once (negative U), and there the charge 0 lies 0.50 eV higher.", "Counting from the valence-band top, the study from r²SCAN's energies, in HSE06's gap of 5.6 eV, has (+1/0) at 4.53 eV; (0/−1) unsettled at 5.00 eV. That puts (+1/0) 1.07 eV below HSE06's conduction-band bottom. That study's energy at a charge of 0 isn't plain r²SCAN's, whose self-interaction tends to spread a carrier. The trapped electron's energy is taken from its orbital, as calculated in the same structure without that carrier. Not all of that study's levels are settled.", "At a charge of +1, it has 4 N at 1.86 Å, where Al had 4 N at 1.89 Å. At a charge of −1, it has 3 N at 2.00 Å, where Al had 4 N at 1.89 Å (of which 1 N is now 2.76 Å away), and one N atom has moved 0.9 Å away from the defect's site.", "The defect's own relaxation in DD-RSH-CAM gained 0.02 eV at +1, 0.12 eV at 0, 0.02 eV at −1, 0.02 eV at −2 and 0.03 eV at −3. With self-interaction taken out, the study in r²SCAN traps an electron 1.07 eV from the conduction-band bottom, at a charge of 0. Methods can differ by half an eV or more on such a carrier, even on one structure.", "The following capture's numbers are only for information, and aren't settled, since one of its two states isn't counted as stable. At a charge of −1 the defect can capture a hole from the valence-band top, which frees 4.93 eV. The atoms then move, by 4.0 amu^½ Å in mass-weighted distance, and give 1.33 eV to phonons, so the emission peaks at 3.60 eV. Of that relaxation, 0.24 eV is the correction for the cell's size, mostly for the ions' polarisation beyond it. The motion and its forces are only those within the cell. By the forces that set off that motion, the phonons' mean energy is 65 meV, and so the Huang–Rhys factor is 21. That makes the band 0.69 eV wide at half its height in the cold, and 0.75 eV at 300 K. The two states' parabolas cross 2.4 eV up, which is the classical barrier to capture without light. Any error in DD-RSH-CAM's gap passes into these energies. This capture is at the level (0/−1), 4.93 eV above the valence-band top and 1.46 eV below the conduction-band bottom. That isn't among the levels above, since the state at a charge of 0 misses being stable by 0.50 eV where it comes nearest. In that state, with one unpaired electron and 65% of the atoms' spin on one Ge and three N, it has 4 N at 1.97 to 2.00 Å, where Al had 4 N at 1.89 Å."]}, "run_times": ["HSE06 single point, with a search for lower states, in our DFT code (64 atoms): 76 s on 8 vCPUs (AMD EPYC).", "HSE06 relaxation, with a search for lower states, in our DFT code (64 atoms): 37 s on 8 vCPUs (AMD EPYC).", "HSE06 band edges of the host in our DFT code, 2 runs (4 atoms): 5 to 7 s each on 16 vCPUs (AMD EPYC, Intel Xeon).", "HSE06 relaxation of the host's own cell in our DFT code (4 atoms): 16 s on 8 vCPUs (Intel Xeon).", "HSE06 relaxation, with a search for lower states, in our DFT code, 5 runs (64 atoms): 11 to 26 s each on one H200.", "HSE06 relaxation, with a search for lower states, in our DFT code (64 atoms): 15 s on one H100.", "DD-RSH-CAM single point, with a search for lower states, in our DFT code (64 atoms): 127 s on 8 vCPUs (AMD EPYC).", "DD-RSH-CAM relaxation, with a search for lower states, in our DFT code (64 atoms): 60 s on 8 vCPUs (AMD EPYC).", "DD-RSH-CAM band edges of the host in our DFT code (4 atoms): 6 s on 16 vCPUs (AMD EPYC).", "DD-RSH-CAM relaxation of the host's own cell in our DFT code (4 atoms): 20 s on 8 vCPUs (Intel Xeon).", "DD-RSH-CAM relaxation, with a search for lower states, in our DFT code, 3 runs (64 atoms): 29 to 34 s each on one H200.", "DD-RSH-CAM relaxation, with a search for lower states, in our DFT code, 3 runs (64 atoms): 22 to 35 s each on one H100.", "HSE06 single point, with a search for lower states, in our DFT code (64 atoms): 14 s on one H100.", "DD-RSH-CAM single point, with a search for lower states, in our DFT code (64 atoms): 16 s on one H200.", "HSE06 single point of a reference in our DFT code, 2 runs (1 to 2 atoms): 12 to 21 s each on 8 vCPUs (AMD EPYC).", "r²SCAN single point, with a search for lower states, in our DFT code, 4 runs (64 atoms): 28 to 32 s each on 8 vCPUs (AMD EPYC).", "r²SCAN single point of a reference in our DFT code, 2 runs (1 to 2 atoms): 3 s each on 8 vCPUs (AMD EPYC)."]}